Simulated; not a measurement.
{"property": "core-level binding energies and their shifts (XPS)", "surface": "bare Si(100), with buckled dimers (p(2×2))", "species": "Ta(NMe2)5 (pentakis(dimethylamido)tantalum), after a reaction on the surface. It is split into C6H18N3Ta (bonded to the surface's Si) and 2 × C2H6N (bonded to the surface's Si). Within the adsorbate 2 Ta–N bonds opened.", "structure_from": "r²SCAN+rVV10 in our DFT code relaxed it, after a search with a learned potential. That search was for the whole adsorbate and met this product on the way, so other products may lie lower, and the barrier to it wasn't calculated. In that functional it lies at -3.73 eV from the clean slab and the free adsorbate.", "series": ["Core levels of the products of the adsorption of compounds of Ta on bare Si(100), with buckled dimers (p(2×2)), changing the ligands", "Core levels of the products of the adsorption of Ta(NMe2)5 on Si(100), changing how the surface is ended"], "slab": "The slab was cut from the bulk crystal, with 7 atomic layers and an H-capped back. The lowest 2 layers and their H are held. Here its cell has 56 Si, 46 H, Ta, 10 C and 5 N in all, on 1.18 nm², which makes 0.85 of the added species per nm². The p(2×2) buckling stands in for the real face's closely related c(4×2).", "definition": "A binding energy is the energy that takes one electron out of that atom's core shell, with the other electrons relaxed and the nuclei held, as in the main line of an X-ray photoelectron spectrum (XPS). It counts from the clean face's vacuum level, with the substrate's own lines held where they are on the clean face, as spectra are aligned in practice. A measured spectrum counts from the sample's Fermi level, and so lies several eV lower, so it's the distances between the lines here, the substrate's included, that compare with one. A shift is this line less the other, so that a positive one is a higher binding energy. Its initial-state part is the change in the depth of the shell's Kohn–Sham level without a hole, and its final-state part is the rest, which is negative where the hole is better screened. Satellites, multiplets and vibrations are left out.", "method": "Plane-wave PAW DFT in VASP 6.6.1, in r²SCAN, HSE06 and PBEsol, all on that one structure, with a cutoff of 450 eV, real-space projectors, Gaussian smearing of 0.05 eV, a shifted 2×2 mesh, and the Coulomb kernel cut off across the vacuum. The PAW files are Si_GW, H, Ta_pv, C and N_GW. Each energy is the difference of two self-consistent total energies, with and without the hole (ΔSCF). The hole is spherical and has no spin, and the rest of the core is frozen. The runs have no spin. The electron leaves the slab. Our own classical correction turns the thin slab, with a hole in every cell, into a thick solid with one hole. It treats the hole as a charge in a layered dielectric (after Komsa and Pasquarello, Phys. Rev. Lett. 110, 095505, 2013), whose permittivity is the slab's own answer to a field in r²SCAN. With a hole the bands' fillings are held, with few or no empty bands, so VASP's warnings of too few bands and of their order are expected. The energy is minimised until a step gains under 3 meV, or for at most 16 steps (twice, if those still gain over 30), in PBEsol from the ground state's orbitals, and then in each other functional from the last one's. That aims at the state which grows out of the ground state, though where the hole pulls an empty level down, electrons can drift into it. HSE06 took one point of that mesh, plus r²SCAN's change from there to the whole mesh. Charges are Bader's, from critic2, and count the hole's own. They're only a rough guide to a shift, since a hole makes its atom's basin swell, and the border between two atoms of one element moves easily. So a species' gain of Bader electrons overstates what the hole draws from the slab, most of all where its atom is bonded to the surface. A bond here is a distance within about 0.4 Å of the sum of two covalent radii.", "scale": "The calculation gives only differences, so each functional is made to match one measured line of each element, which no shift depends on: Ta 4f7/2 at 21.6 eV from the Fermi level in tantalum (as given by the X-Ray Data Booklet), with HSE06 made to match r²SCAN on TaCl5 gas instead; N 1s at 405.52 eV in NH3 gas (as given by Jana and Herbert, 2023); C 1s at 290.84 eV in CH4 gas (as given by Wang and Chong, 2025); Si 2p3/2 at 107.1 eV in SiH4 gas (our estimate from the 107.3 eV that Ozaki et al., 2016 give for Si 2p, which we take for the doublet's centre). ", "known_errors": "Our lab check was on bare and ended faces of Si, Ge, diamond and SiC, small organic molecules on Si and Ge, and bare III–V faces. r²SCAN missed 31 measured shifts between two lines of one element in one sample by 0.12 eV on average, or 25% of their mean size (HSE06 by 0.12 eV and PBEsol by 0.14 eV), and by 0.6 at most, and had the right sign in 24 of the 25 of 0.2 eV or more. It missed 6 distances between lines of unlike elements by 0.17 eV on average, or 0.06% (HSE06 by 0.16 eV and PBEsol by 0.24 eV), and by 0.3 at most. In a change of those from one species or surface to another it missed by 0.23 eV, or 25% of the changes' mean size. That met our own marks. It had no case like this one, with such a species on this sort of substrate, so these values' errors may be larger. A transition metal's own line in a compound is less sure: r²SCAN missed 6 measured shifts of Ti, Cr, Fe and Co between gases by 0.45 eV on average, or 18% (HSE06 by 0.30 eV). The scale of Ta is set in a metallic crystal, and carries over to other materials less well. On such scales r²SCAN's binding energies of gases were off from measurements by -0.1 to +0.1 eV for Sn, -1.2 to -0.3 eV for Ti, -1.1 to -0.3 eV for Cr, +0.3 to +0.4 eV for Fe and +0.2 to +0.9 eV for Co (at most 0.3%), and no other element was tested. A distance between such a line and another element's has that error too, and shifts between like compounds should be surer. On the molecules by which we chose the PAW files, r²SCAN's shifts differed on average from those of all-electron PySCF, whose whole core relaxes, by 0.19 eV for Ta (6%; 3 molecules; 0.07 eV in the final-state part alone), 0.04 eV for N (1%; 8 molecules; 0.02 eV in the final-state part alone), 0.05 eV for C (1%; 10 molecules; 0.03 eV in the final-state part alone) and 0.18 eV for Si (7%; 6 molecules; 0.11 eV in the final-state part alone). In tests on a few insulators and semiconductors, a line moved by 0.03 eV on average and 0.16 at most with the holes twice as far apart, at the same coverage (21 holes, in PBEsol); by 0.03 eV on average and 0.10 at most with a thicker slab (9 holes, in PBEsol); by 0.01 eV on average and 0.08 at most with a finer k-mesh (15 holes, in PBEsol); by 0.03 eV on average and 0.13 at most with a cutoff of 600 eV and exact projectors (9 holes, in r²SCAN). No shift of a surface species from a free molecule was checked against measurements, and such a one also has the error of the face's vacuum level. The lines are for this coverage, and include the field of the species in the other cells. In three PBEsol tests outside metals, a quarter of the coverage moved a line by 0.14 to 0.37 eV, or 14 to 27% of the species' change to the vacuum level. A line also depends on its structure: bonds 0.02 Å shorter moved one molecule's Hf 4f by 0.22 eV.", "substrate": {"about": "Its own lines are of a hole on one atom near the clean slab's middle, which is only 4 Å under its outermost atoms, moved by their initial-state shifts to the mean of that element's atoms there.", "binding_energy_eV": {"Si 2p3/2": {"r²SCAN": 104.24, "HSE06": 104.29, "PBEsol": 104.34}}, "standard_deviation_of_those_atoms'_levels_in_r²SCAN_eV": {"Si": 0.17}, "electronic_permittivity_in_the_slab's_middle_in_r²SCAN": 12.8, "change_of_the_vacuum_level_from_the_clean_face's_in_r²SCAN_eV": -2.32}, "lines": [{"line": "Ta 4f7/2", "atom": "Ta1", "which_is": "Ta in C8H24N4Ta, bonded to 4 N, and to Si of the surface", "atoms_like_it_with_itself": 1, "bond_lengths_ang": {"N": [1.94, 1.94, 1.98, 2.7], "surface Si": [2.65]}, "height_over_the_clean_face's_outermost_heavy_atom_ang": 2.3, "doubt": "Its energy was slow to settle, probably as electrons drifted into a level that the hole pulls down. So every functional's value may include some or all of that transfer, and a measured line may be split, or lie higher. ", "binding_energy_eV": {"r²SCAN": 30.18, "HSE06": 30.1, "PBEsol": 29.67}, "shifts": [{"from": "free Ta(NMe2)5's Ta bonded to 5 N", "eV": {"r²SCAN": 0.8, "HSE06": 0.76, "PBEsol": 0.77}, "initial-state_part_in_r²SCAN_eV": 2.57, "final-state_part_in_r²SCAN_eV": -1.77}], "in_r²SCAN": {"bader_charge_without_and_with_the_hole_e": [2.13, 1.67], "species'_gain_of_bader_electrons_with_the_hole": 0.68, "correction_for_the_hole's_images_already_included_eV": 2.88}}, {"line": "N 1s", "atom": "N2", "which_is": "N in C2H6N, bonded to 2 C, and to Si of the surface", "atoms_like_it_with_itself": 1, "bond_lengths_ang": {"C": [1.45, 1.45], "surface Si": [1.75]}, "height_over_the_clean_face's_outermost_heavy_atom_ang": 1.3, "binding_energy_eV": {"r²SCAN": 403.43, "HSE06": 403.4, "PBEsol": 403.49}, "shifts": [{"from": "free Ta(NMe2)5's N bonded to 2 C and Ta (the mean of 5 such atoms, at 402.88 eV in r²SCAN, which lie from 402.74 to 403.32)", "eV": {"r²SCAN": 0.54, "HSE06": 0.46, "PBEsol": 0.43}, "initial-state_part_in_r²SCAN_eV": 1.77, "final-state_part_in_r²SCAN_eV": -1.23}], "in_r²SCAN": {"bader_charge_without_and_with_the_hole_e": [-1.55, -1.35], "species'_gain_of_bader_electrons_with_the_hole": 0.17, "correction_for_the_hole's_images_already_included_eV": 2.79}}, {"line": "C 1s", "atom": "C3", "which_is": "C in C8H24N4Ta, bonded to 3 H and N", "atoms_like_it_with_itself": 8, "bond_lengths_ang": {"H": [1.09, 1.1, 1.1], "N": [1.45]}, "height_over_the_clean_face's_outermost_heavy_atom_ang": 3.4, "binding_energy_eV": {"r²SCAN": 291.36, "HSE06": 291.37, "PBEsol": 291.23}, "shifts": [{"from": "free Ta(NMe2)5's C bonded to 3 H and N", "eV": {"r²SCAN": 0.69, "HSE06": 0.68, "PBEsol": 0.58}, "initial-state_part_in_r²SCAN_eV": 2.22, "final-state_part_in_r²SCAN_eV": -1.53}], "in_r²SCAN": {"bader_charge_without_and_with_the_hole_e": [0.3, -0.76], "species'_gain_of_bader_electrons_with_the_hole": 0.32, "range_of_the_like_atoms'_initial-state_shifts_from_this_one_eV": [-0.45, 0.64], "correction_for_the_hole's_images_already_included_eV": 3.07}}, {"line": "N 1s", "atom": "N4", "which_is": "N in C8H24N4Ta, bonded to 2 C and Ta, and to Si of the surface", "atoms_like_it_with_itself": 1, "bond_lengths_ang": {"C": [1.48, 1.48], "Ta": [2.7], "surface Si": [1.86]}, "height_over_the_clean_face's_outermost_heavy_atom_ang": 1.3, "binding_energy_eV": {"r²SCAN": 404.1, "HSE06": 404.13, "PBEsol": 404.13}, "shifts": [{"from": "free Ta(NMe2)5's N bonded to 2 C and Ta (the mean of 5 such atoms, at 402.88 eV in r²SCAN, which lie from 402.74 to 403.32)", "eV": {"r²SCAN": 1.22, "HSE06": 1.19, "PBEsol": 1.08}, "initial-state_part_in_r²SCAN_eV": 2.76, "final-state_part_in_r²SCAN_eV": -1.54}], "in_r²SCAN": {"bader_charge_without_and_with_the_hole_e": [-1.49, -1.31], "species'_gain_of_bader_electrons_with_the_hole": 0.22, "correction_for_the_hole's_images_already_included_eV": 2.8}}, {"line": "N 1s", "atom": "N5", "which_is": "N in C8H24N4Ta, bonded to 2 C and Ta", "atoms_like_it_with_itself": 3, "bond_lengths_ang": {"C": [1.44, 1.45], "Ta": [1.94]}, "height_over_the_clean_face's_outermost_heavy_atom_ang": 2.6, "binding_energy_eV": {"r²SCAN": 404.34, "HSE06": 404.38, "PBEsol": 404.39}, "shifts": [{"from": "free Ta(NMe2)5's N bonded to 2 C and Ta (the mean of 5 such atoms, at 402.88 eV in r²SCAN, which lie from 402.74 to 403.32)", "eV": {"r²SCAN": 1.46, "HSE06": 1.44, "PBEsol": 1.33}, "initial-state_part_in_r²SCAN_eV": 2.94, "final-state_part_in_r²SCAN_eV": -1.48}], "in_r²SCAN": {"bader_charge_without_and_with_the_hole_e": [-1.27, -1.2], "species'_gain_of_bader_electrons_with_the_hole": 0.36, "range_of_the_like_atoms'_initial-state_shifts_from_this_one_eV": [-0.14, 0.17], "correction_for_the_hole's_images_already_included_eV": 2.98}}, {"line": "C 1s", "atom": "C6", "which_is": "C in C2H6N, bonded to 3 H and N", "atoms_like_it_with_itself": 2, "bond_lengths_ang": {"H": [1.09, 1.1, 1.1], "N": [1.45]}, "height_over_the_clean_face's_outermost_heavy_atom_ang": 1.5, "binding_energy_eV": {"r²SCAN": 290.42, "HSE06": 290.41, "PBEsol": 290.32}, "shifts": [{"from": "free Ta(NMe2)5's C bonded to 3 H and N", "eV": {"r²SCAN": -0.25, "HSE06": -0.28, "PBEsol": -0.33}, "initial-state_part_in_r²SCAN_eV": 1.38, "final-state_part_in_r²SCAN_eV": -1.63}], "in_r²SCAN": {"bader_charge_without_and_with_the_hole_e": [0.33, -0.77], "species'_gain_of_bader_electrons_with_the_hole": 0.14, "range_of_the_like_atoms'_initial-state_shifts_from_this_one_eV": [0.0, 0.29], "correction_for_the_hole's_images_already_included_eV": 2.8}}, {"line": "Si 2p3/2", "atom": "Si7", "which_is": "surface Si bonded to 3 Si, and to N of the species", "atoms_like_it_with_itself": 2, "bond_lengths_ang": {"Si": [2.35, 2.38, 2.45], "species N": [1.75]}, "height_over_the_clean_face's_outermost_heavy_atom_ang": -0.3, "binding_energy_eV": {"r²SCAN": 104.8, "HSE06": 104.86, "PBEsol": 104.81}, "shifts": [{"from": "the substrate's own line", "eV": {"r²SCAN": 0.55, "HSE06": 0.56, "PBEsol": 0.47}, "initial-state_part_in_r²SCAN_eV": 0.34, "final-state_part_in_r²SCAN_eV": 0.21}], "in_r²SCAN": {"bader_charge_without_and_with_the_hole_e": [0.73, -0.27], "correction_for_the_hole's_images_already_included_eV": 2.64}}, {"line": "Si 2p3/2", "atom": "Si8", "which_is": "surface Si bonded to 3 Si, and to Ta of the species", "atoms_like_it_with_itself": 1, "bond_lengths_ang": {"Si": [2.37, 2.4, 2.45], "species Ta": [2.65]}, "height_over_the_clean_face's_outermost_heavy_atom_ang": -0.2, "binding_energy_eV": {"r²SCAN": 104.27, "HSE06": 104.37, "PBEsol": 104.37}, "shifts": [{"from": "the substrate's own line", "eV": {"r²SCAN": 0.03, "HSE06": 0.08, "PBEsol": 0.03}, "initial-state_part_in_r²SCAN_eV": 0.05, "final-state_part_in_r²SCAN_eV": -0.02}], "in_r²SCAN": {"bader_charge_without_and_with_the_hole_e": [-0.23, -1.32], "correction_for_the_hole's_images_already_included_eV": 2.67}}], "agreement_of_the_functionals": {"shifts_whose_sign_they_agree_on": 7, "shifts_whose_sign_they_disagree_on": 0, "other_shifts_within_0.1_eV_of_zero_in_one_or_more": 1, "their_mean_span": "0.09 eV, or 13% of the shifts' mean size"}, "clean_face's_top_atoms'_binding_energies_in_r²SCAN_eV": ["Si bonded to 3 Si, 0.0 Å deep: 103.74", "Si bonded to 4 Si, 1.5 Å deep: 104.27", "Si bonded to 3 Si, 0.7 Å deep: 104.46"], "structure": {"about": "In Å, with z along the outward normal. The atoms with lines are numbered, and the rest of the species and the slab's nearest atoms follow.", "cell_ang": [[10.872, 0.0, 0.0], [0.0, 10.872, 0.0], [0.0, 0.0, 25.0]], "atoms": ["Ta1 0.00 0.00 0.00", "N2 -3.24 2.27 -0.95", "C3 -0.94 2.68 1.18", "N4 1.81 1.79 -0.92", "N5 1.50 -1.17 0.35", "C6 -3.61 3.65 -0.72", "Si7 -2.80 1.70 -2.55", "Si8 -1.02 0.01 -2.45", "C 1.87 -2.03 -0.77", "C 2.20 -1.52 1.56", "H 1.65 -3.08 -0.55", "H 1.32 -1.75 -1.68", "H 2.94 -1.92 -0.99", "H 1.99 -0.81 2.36", "H 3.28 -1.52 1.38", "H 1.92 -2.53 1.91", "C -2.47 -1.09 1.58", "N -1.37 -1.27 0.64", "C -1.32 -2.66 0.19", "H -3.42 -1.36 1.12", "H -2.53 -0.06 1.92", "H -2.32 -1.75 2.45", "H -0.59 -2.81 -0.60", "H -2.29 -2.96 -0.22", "H -1.08 -3.33 1.03", "C 2.13 2.77 0.14", "C 3.02 0.97 -1.12", "H 1.34 3.51 0.22", "H 3.06 3.30 -0.10", "H 2.26 2.26 1.10", "H 3.86 1.59 -1.45", "H 2.84 0.21 -1.88", "H 3.31 0.47 -0.19", "C -3.98 1.38 -0.09", "H -3.77 1.60 0.97", "H -3.72 0.34 -0.29", "H -5.07 1.47 -0.23", "H -3.39 3.93 0.32", "H -3.04 4.32 -1.37", "H -4.68 3.83 -0.89", "N -0.39 1.35 1.35", "C -0.17 1.02 2.75", "H -1.03 2.95 0.13", "H -1.94 2.73 1.63", "H -0.31 3.41 1.68", "H 0.65 1.63 3.16", "H -1.07 1.23 3.33", "H 0.07 -0.03 2.87", "Si 1.47 2.63 -2.54", "Si -1.75 3.42 -3.76", "Si 0.70 0.84 -3.85", "Si -4.56 0.61 -3.71", "Si -1.88 -1.86 -3.68", "Si -6.47 -5.60 -2.32", "Si -0.18 4.37 -2.24", "Si -5.50 -1.14 -2.38", "Si -7.18 -2.03 -3.81", "Si -7.45 -7.35 -3.64", "Si -8.03 -4.09 -3.10", "Si -3.94 -2.70 -3.01", "Si 2.18 -0.63 -5.01", "Si -4.77 -4.75 -3.74", "Si -3.23 -0.60 -5.21", "Si -0.58 2.12 -5.30"]}, "run_times": ["the ground state of a slab in VASP, in PBEsol and then r²SCAN, with its answer to a field (118 atoms): 549 s on 16 vCPUs (AMD EPYC).", "the ground state of a slab in VASP, in PBEsol and then r²SCAN and then HSE06 (118 atoms): 587 s on 16 vCPUs (AMD EPYC).", "a core hole of a slab in VASP, in PBEsol and then r²SCAN, 8 runs (118 atoms): 270 to 526 s each on 16 vCPUs (AMD EPYC, Intel Xeon).", "a core hole of a slab in VASP, in PBEsol and then r²SCAN and then HSE06, 8 runs (118 atoms): 423 to 958 s each on 16 vCPUs (AMD EPYC, Intel Xeon)."]}